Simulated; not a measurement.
{"formula": "CsCu2TcCl8", "space_group": "C2/m", "property": "relaxed structure and formation energy", "method": {"name": "r²SCAN+rVV10", "program": "dft"}, "notes": ["A learned potential took the relaxation's first steps, and DFT finished it. No distortion of lower symmetry was looked for, except any that an order of spins or orbitals brings, so the crystal may be unstable against one.", "The hull is built from a list of measured and predicted phases of these elements, in the same method. Most of those were relaxed by a learned potential and then loosely by DFT, which in a few left the potential's cell as it was.", "In our tests the cohesive energies of 22 transition metals missed by 0.4 eV per atom on average, and a compound carries its elements' errors in proportion.", "The density takes Tc's mass number as 98.", "The states at the Fermi level are averaged over about 0.1 eV.", "A label such as Cl1 counts that element's sites, in the structure's order.", "The formation energy is relative to bcc Cs, fcc Cu, hcp Tc and Cl₂ molecules.", "Our list of phases has no other structure of this formula, so none was compared.", "r²SCAN binds monovalent Cu in halides too weakly against divalent Cu and the metal, by 0.3 to 0.5 eV for each Cu atom in our tests against measurement. So it makes the real CuCl, CuBr and CuI unstable, and halides with less Cu too stable.", "Technetium has no stable isotope, so this crystal is radioactive.", "Without a U, r²SCAN+rVV10 can turn an insulating oxide or halide with moments into a metal.", "r²SCAN+rVV10 can give a metal moments that are too large, or that the real one lacks, and can choose the wrong order."], "caution": "Some of these results are doubtful; see the notes after them.", "values": {"formation_energy_eV_per_atom": -1.13, "energy_above_hull_meV_per_atom": 78, "cohesive_energy_eV_per_atom": 3.31, "band_gap_eV": 0.0, "states_at_fermi_level_per_eV_per_atom": 0.46, "unenhanced_sommerfeld_coefficient_mJ_per_K2_per_mol_of_atoms": 1.08, "density_g_per_cm3": 3.36, "volume_Å3_per_atom": 26.39, "magnetic_order": "ferromagnetic", "kind_of_order_is_decided_in_this_method": false, "net_moment_μB_per_formula_unit": 4.0, "dimensions_of_bonding": 3, "is_polar": false, "nearest_neighbours_Å": {"Cu–Cl": 2.15, "Tc–Cl": 2.37, "Cs–Cl": 3.46}, "neighbours": {"Cs": "10 Cl (2 at 3.46, 4 at 3.54 and 4 at 3.80 Å)", "Cu": "4 Cl (1 at 2.15, 1 at 2.22 and 2 at 2.41 Å) [CuCl₄, with angles of 92, 102, 104 and 142°]", "Tc": "6 Cl at 2.37 Å [TcCl₆ octahedron]", "Cl1": "1 Cu at 2.22 Å and 1 Tc at 2.37 Å (Cu–Cl–Tc 111°)", "Cl2": "1 Cu at 2.15 Å and 3 Cs (1 at 3.46 and 2 at 3.80 Å)", "Cl3": "1 Tc at 2.37 Å, 1 Cu at 2.41 Å (Tc–Cl–Cu 124°) and 1 Cs at 3.54 Å"}, "shortest_distances_of_other_pairs_Å": {"Cu–Tc": 3.79}, "lowest_mixture_of_other_formulas": [{"formula": "Cs2TcCl6", "space_group": "Fm-3m", "share_of_atoms": 0.375, "formation_energy_eV_per_atom": -1.794, "structure_is_from": "the Materials Project"}, {"formula": "Cu2TcCl6", "space_group": "R-3", "share_of_atoms": 0.375, "formation_energy_eV_per_atom": -0.891, "structure_is_from": "our own calculations"}, {"formula": "CuCl2", "space_group": "C2/m", "share_of_atoms": 0.25, "formation_energy_eV_per_atom": -0.804, "structure_is_from": "the Materials Project"}], "energy_above_that_mixture_meV_per_atom": 78}, "structure": {"cell": {"a": 9.833, "b": 6.762, "c": 9.602, "beta": 97.24}, "sites": [["Cs", "2a", 0, 0, 0], ["Cu", "4i", 0.3584, 0, 0.6989], ["Tc", "2c", 0, 0, 0.5], ["Cl", "4i", 0.2388, 0, 0.4869], ["Cl", "4i", 0.3326, 0, 0.9176], ["Cl", "8j", 0.0249, 0.2441, 0.6779]], "relaxed_in": "r²SCAN+rVV10", "before_relaxation": {"source": "a calculated one from the Alexandria database", "space_group": "C2/m", "cell": {"a": 10.096, "b": 6.907, "c": 10.163, "beta": 95.01}, "sites": [["Cs", "2a", 0, 0, 0], ["Cu", "4i", 0.3563, 0, 0.6911], ["Tc", "2c", 0, 0, 0.5], ["Cl", "4i", 0.2353, 0, 0.4959], ["Cl", "4i", 0.3302, 0, 0.9007], ["Cl", "8j", 0.0138, 0.2392, 0.6676]]}}, "notes_on_the_results": {"notes": ["Another state ties with parallel spins, which are shown by convention.", "Through its 4 Cl, Cu shares corners with 3 Tc. Through its 6 Cl, Tc shares corners with 6 Cu. That count leaves out Cs.", "The magnetic order is undecided, since the lowest states are too close to rank with confidence.", "Its Fermi level lies about 0.2 eV below a gap of about 0.4 eV, with 1 hole between them for every 12 atoms."], "on_the_method": {"known_error": "On compounds with a large volume per atom in our tests, it missed measured formation enthalpies by 0.06 eV per atom and volumes by 1.7% on average. Its competing phases and elements may have used any of our builds. Put on one zero, their energies agreed within 0.13 meV per atom in nine of ten, but about one magnetic run in fifty ended in another state."}}, "run_times": {"relaxation_and_ground_state": ["The learned potential PET-MAD, first guess at the structure, which DFT may not use (12 atoms): 17 s on 4 vCPUs (AMD EPYC).", "r²SCAN+rVV10 single point, 2 runs (12 atoms): 20 s (96 k-points, light settings) and 25 s (30 k-points, spin-polarised) on 4 vCPUs (Intel Xeon).", "r²SCAN+rVV10 single point, 22 runs (spin-polarised): from 10 s (12 atoms, 96 k-points, light settings) to 2.2 min (24 atoms, 192 k-points) on 16 vCPUs (Intel Xeon), summing to 10 min.", "r²SCAN+rVV10 relaxation (12 atoms, 128 k-points, spin-polarised, 7 steps): 44 s on 16 vCPUs (Intel Xeon).", "r²SCAN+rVV10 single point with band energies, 3 runs (12 atoms, 384 k-points, spin-polarised): from 40 s (bands at 53 k-points) to 93 s (bands at 218 k-points) on 16 vCPUs (Intel Xeon), summing to 3.0 min.", "Together these used 3.8 vCPU-hours."]}}